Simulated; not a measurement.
{"formula": "Sc4Zr", "space_group": "I4/m", "property": "plasma frequency and Fermi velocity", "method": {"name": "r²SCAN", "program": "The DFT code and BoltzTraP2 26.3.1", "known_error": "In our tests on 28 metals, its plasma frequencies missed the measured ones by 13% in the median and were mostly too high, most of all in the magnets Fe and FeSn, at 1.7 and 2.6 times the measured."}, "notes": ["BoltzTraP2 interpolated the bands from 1760 irreducible k-points. The sums over the Fermi surface are at 300 K, without spin–orbit coupling. The plasma frequency is Drude's, unscreened. All electrons are taken to have one mean free path λ, which isn't calculated. Correlations that make electrons heavier are left out.", "These are the figures of the magnetic order that is given, and can change much with that order."], "caution": "The crystal's structure or ground state is in some doubt; see the notes after the results.", "structure": {"cell": {"a": 7.298, "c": 4.593}, "sites": [["Sc", "8h", 0.2059, 0.3979, 0], ["Zr", "2a", 0, 0, 0]], "relaxed_in": "r²SCAN", "starting_structure": "a calculated one from the Alexandria database"}, "values": {"plasma_frequency_eV": 2.49, "rms_fermi_velocity_1e5_m_per_s": 2.15, "resistivity_times_mean_free_path_1e-16_ohm_m2": 18.3, "lowest_plasma_frequency_eV": 2.35, "highest_plasma_frequency_eV": 2.77, "resistivity_times_mean_free_path_along_best_axis_1e-16_ohm_m2": 14.4, "resistivity_times_mean_free_path_along_worst_axis_1e-16_ohm_m2": 21.2, "spin_polarisation_of_current_percent": 27}, "ground_state": {"method": "r²SCAN", "program": "dft", "energy_above_hull_meV_per_atom": 75, "magnetic_order": "ferrimagnetic", "kind_of_order_is_decided_in_this_method": false}, "notes_on_the_results": {"notes": ["The plasma frequency is 2.35 eV in the ab plane and 2.77 along c, with a root mean square of 2.49.", "The resistivity times λ is 21.2 × 10⁻¹⁶ Ω m² in the ab plane and 14.4 along c, with a harmonic mean of 18.3.", "The mean plasma frequency is 1.99 eV for the majority spin and 1.51 eV for the minority spin, which add in squares. In these sums the two spins have 0.86 and 0.40 states per eV and atom, with root-mean-square velocities of 2.07 and 2.31 × 10⁵ m/s. With one relaxation time, the current's spin polarisation is 27%, in favour of the majority spin.", "The remaining notes are on the crystal's structure and ground state.", "The magnetic order is undecided, since the lowest states are too close to rank with confidence. DFT often gives a metal weak moments that the real one lacks, so this one's may not be real."]}, "run_times": {"this_property": ["r²SCAN single point with band energies, 8 runs (5 atoms, 768 k-points, spin-polarised): from 17 s (bands at 644 k-points) to 27 s (bands at 880 k-points) on 16 vCPUs (AMD EPYC), summing to 2.9 min.", "BoltzTraP2, band interpolation and Boltzmann transport, 4 runs (5 atoms, 14 bands): from 8 s (94 irreducible k-points) to 21 s (1,760 irreducible k-points) on 4 vCPUs (AMD EPYC), summing to 49 s.", "Together these used 50 vCPU-minutes."]}}